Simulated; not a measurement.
{"formula": "Tl2HfO3", "space_group": "P2_1/m", "property": "Bader charges", "method": {"name": "r²SCAN+rVV10, with Bader's analysis of the density", "program": "our DFT code", "known_error": "In our tests on over 100 crystals, our DFT code's and VASP's mean charges of an element differed by 0.01 e in the median, and by about 0.3 e at most, in perchlorates, where our DFT code's match a calculation with all the electrons."}, "notes": ["Sites are numbered by element in the order of the structure's list, and are given only where an element's atoms differ by 0.05 e or more.", "A Bader charge is not an oxidation state: in a salt it's usually smaller, and in an alloy it also counts how the atoms share the space.", "Our own script averages the atoms' charges, and gives any maximum of the density on a bond between two like atoms of a non-metal or metalloid to those atoms.", "The values leave out spin–orbit coupling.", "The remaining notes are on the crystal's structure and ground state.", "The gap in r²SCAN+rVV10 is typically 20 to 30% too narrow, by our tests.", "With spin–orbit coupling a gap in r²SCAN+rVV10 is usually too narrow, so it needn't be nearer the real one than the gap without."], "values": {"mean_charges_e": {"Tl": 0.67, "Hf": 2.66, "O": -1.33}, "charges_of_unlike_sites_e": {"O1": -1.38, "O2": -1.34, "O3": -1.27}, "mean_basin_volumes_Å3": {"Tl": 26.2, "Hf": 10.4, "O": 14.3}}, "structure": {"cell": {"a": 7.393, "b": 3.277, "c": 8.861, "beta": 100.11}, "sites": [["Tl", "2e", 0.0188, 0.25, 0.3325], ["Tl", "2e", 0.2454, 0.25, -0.007], ["Hf", "2e", 0.5483, 0.25, 0.6677], ["O", "2e", 0.355, 0.25, 0.4639], ["O", "2e", 0.5319, 0.25, 0.2196], ["O", "2e", 0.8056, 0.25, 0.7964]], "relaxed_in": "r²SCAN+rVV10", "starting_structure": "a calculated one, made by putting other elements into a structure from the Materials Project or the Crystallography Open Database and relaxing it with the learned potential PET-OMat"}, "ground_state": {"method": "r²SCAN+rVV10", "program": "our DFT code", "energy_above_hull_meV_per_atom": 61, "magnetic_order": "none"}, "run_times": {"this_property": ["Our DFT code, r²SCAN+rVV10 single point with Bader charges (12 atoms, 180 k-points): 12 s on 16 vCPUs (Intel Xeon)."]}}